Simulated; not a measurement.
{"material": "amorphous SiO₂/largely crystalline HfO₂ with an oxide layer of 75% Ga and 25% Sc", "family": "dipole layers between amorphous silica and largely crystalline hafnia", "design": {"dopant": "Sc", "codopant": "Ga", "share": 75}, "added_cations_1e14_per_cm2": {"Ga": 5.44, "Sc": 1.81}, "method": "Learned potentials made this structure. NEP89 quenched the two films, and PET-MAD relaxed them, and then, with every mass set to 25 u, melted the middle of the stack at 5000 K, held it at 3200 K for 4.5 ps, cooled it to 1400 K in 9 ps and then to 100 K, and relaxed it. r²SCAN at 500 eV (PAW, Γ point, dipole correction) then relaxed it for up to 12 steps, towards 0.12 eV/Å. Atoms tagged 0 stayed where the potentials put them, and those tagged 2 moved as one body. The undoped stacks' and crystalline oxides' values were calculated beforehand in the DFT code, with the same PAW files. A threshold shift is the vacuum step of a blank, which is the same stack with a layer of HfO₂, less this stack's.", "check_against_measurements": "This method missed its check: for six elements, differences between mean shifts were 0.32 V off, where 0.25 was allowed and predicting no change gives 0.44. That supports a large change's direction, and not its size. The other quantities are unchecked. No measured shift was compared for Ga. Measured with Sc alone, in other stacks: −0.05 V for a whole film of its oxide, with fixed charge taken out (Adachi et al., ECS Transactions 11(4), 157, 2007).", "limits": "There is no silicon channel, gate metal or fixed charge, and the layer was put at the interface by hand. The potentials have no explicit long-range electrostatics. PET-MAD's energies favour large dipoles more than r²SCAN's do, so it probably exaggerates differences between layers. The slab's free faces can set its gap. The melt's height is fixed by an assumed volume for each oxide, which the added thickness mostly repeats.", "note": "This is one small glass. Its step scatters from glass to glass by 0.6 to 1.2 V, depending on the layer, so only the mean of many is a prediction. A state's shares are as the DFT code divides it among the atoms, and another division would give other shares.", "zero_of_the_shifts": "The blank only adds HfO₂ to HfO₂, which should shift nothing, yet its vacuum step lies 0.26 ± 0.05 V from that of the stack with no layer, for an unknown cause. So the zero of these shifts is unsure by about that much, and those from the blank were mostly more negative than the measured ones.", "threshold_shift_of_all_cells_V": {"mean": 0.043, "standard_error": 0.068, "cells": 127, "mean_from_the_stack_with_no_layer": 0.308}, "r2SCAN": {"vacuum_step_hafnia_less_silica_eV": -1.737, "slab_gap_eV": 3.922, "highest_filled_state_shares": {"Si": 0.0, "O": 0.95, "Hf": 0.05, "Ga": 0.0, "Sc": 0.0}, "lowest_empty_state_shares": {"Si": 0.05, "O": 0.54, "Hf": 0.11, "Ga": 0.26, "Sc": 0.05}, "threshold_shift_V": -0.284, "largest_force_left_eV_per_angstrom": 0.093, "dopants": {"Ga": {"effective_coordination_number": 3.84, "oxygen_bond_angstrom": 1.859, "share_of_its_oxygens_on_Si": 0.5, "share_of_its_oxygens_on_Hf": 0.65}, "Sc": {"effective_coordination_number": 4.74, "oxygen_bond_angstrom": 2.075, "share_of_its_oxygens_on_Si": 0.18, "share_of_its_oxygens_on_Hf": 0.91}}, "Si_O_Si_bridges": 42, "oxygens_on_one_Si": 12, "O_O_bonds": 0}, "structure_from_the_learned_potentials": {"cell_angstrom": [10.5, 10.5, 28.0], "elements": "Si O O Si O O Si O O O O O O O O O O O Si Si O Si O O O O Si Si O O Si O O Si Si O Si O Si Si O O O O Si Si O O O O O O O Si Si O O O Si Si Si O O Si O O O Si O O O Si O Hf Hf O Hf O O O Hf O O Hf O O O O O O Hf Hf Hf O O O O Hf O Hf Hf O O Hf Hf O O Hf O Hf Hf O Hf O Hf O Hf O O O O O Hf O O Hf O O O Hf O O O O O O O O O O O Hf O Hf O O Ga O O Sc O O Ga O Ga O Ga O O O Sc Ga O Ga", "tags": "11011001011100100110111101100100010001010000011110010010001101101000101011122212211221222112121122221112122112222112111122112212112121122122111211111111111111111111", "positions_angstrom": [[6.664, 5.289, 14.132], [3.406, 6.567, 9.717], [6.627, 9.704, 5.215], [1.625, 0.693, 12.272], [0.69, 4.448, 13.356], [6.718, 4.893, 7.409], [4.509, 2.993, 8.122], [5.886, 2.92, 8.975], [7.6, 8.615, 7.507], [8.919, 0.733, 11.781], [5.536, 6.504, 14.409], [8.017, 10.225, 9.486], [5.556, 5.339, 5.072], [1.045, 4.351, 5.733], [7.461, 3.056, 12.061], [8.348, 3.036, 8.072], [1.243, 9.675, 5.346], [7.479, 4.748, 9.978], [2.124, 6.748, 10.705], [0.204, 8.68, 6.122], [6.144, 3.889, 14.706], [9.292, 0.3, 10.286], [8.146, 5.798, 14.66], [1.083, 7.48, 9.759], [4.457, 6.346, 7.191], [9.909, 1.388, 9.257], [5.375, 9.401, 10.746], [7.862, 9.688, 6.292], [9.864, 2.401, 6.035], [0.043, 3.399, 10.711], [4.021, 10.445, 8.232], [7.293, 3.114, 5.624], [2.915, 6.08, 5.099], [0.625, 2.352, 9.633], [3.371, 5.82, 8.254], [4.822, 3.277, 6.543], [7.117, 3.914, 8.653], [10.43, 9.65, 10.294], [1.555, 5.878, 5.988], [7.745, 4.542, 11.561], [3.652, 4.265, 8.672], [3.831, 10.454, 5.111], [1.917, 5.953, 7.569], [3.85, 1.557, 8.321], [6.113, 4.17, 6.07], [1.578, 8.292, 13.345], [6.369, 8.362, 9.928], [1.474, 5.339, 11.083], [5.008, 4.06, 19.195], [1.891, 1.73, 5.964], [5.171, 9.845, 7.25], [0.99, 9.667, 12.727], [8.015, 0.734, 6.781], [0.844, 2.901, 6.469], [0.244, 4.581, 11.787], [9.223, 9.119, 5.614], [2.683, 10.059, 7.396], [0.941, 3.118, 8.082], [10.452, 8.438, 9.242], [7.697, 8.687, 9.096], [2.395, 0.167, 5.91], [2.732, 8.608, 14.495], [8.984, 7.733, 9.4], [8.362, 2.306, 6.601], [4.19, 9.822, 9.7], [4.749, 7.971, 5.193], [0.517, 7.113, 5.731], [4.431, 6.442, 5.577], [9.228, 5.193, 11.88], [0.293, 8.938, 7.73], [1.521, 1.384, 10.739], [5.069, 9.499, 5.651], [9.011, 0.519, 15.611], [4.096, 0.693, 17.338], [7.248, 9.795, 15.353], [3.734, 9.268, 21.109], [4.852, 7.52, 21.397], [6.217, 0.517, 22.87], [4.031, 9.178, 17.209], [3.733, 5.774, 21.109], [4.849, 0.519, 21.395], [5.298, 9.12, 14.536], [7.426, 4.462, 18.144], [7.515, 9.263, 22.498], [3.734, 2.271, 21.107], [10.213, 7.286, 19.373], [8.985, 5.766, 21.109], [6.261, 2.263, 20.911], [8.659, 0.513, 22.92], [7.633, 8.518, 13.49], [9.158, 7.774, 17.745], [2.267, 9.267, 22.502], [0.574, 5.28, 15.139], [3.41, 4.021, 22.921], [8.817, 8.379, 15.817], [6.348, 8.143, 16.663], [8.659, 4.012, 22.919], [4.849, 4.022, 21.395], [8.664, 7.515, 22.926], [7.512, 2.262, 22.496], [1.397, 2.147, 18.816], [6.797, 1.02, 14.13], [2.24, 7.465, 18.664], [2.264, 2.269, 22.497], [4.58, 7.673, 16.032], [0.968, 4.02, 22.871], [8.986, 9.263, 21.109], [9.454, 0.411, 17.649], [5.266, 2.649, 16.995], [10.103, 7.515, 21.401], [10.099, 4.014, 21.396], [1.015, 9.258, 20.918], [7.514, 5.764, 22.498], [7.547, 7.199, 18.741], [6.142, 9.153, 18.553], [3.416, 7.522, 22.928], [9.175, 3.757, 17.565], [0.355, 7.283, 14.068], [10.234, 5.928, 17.116], [5.261, 0.555, 19.119], [6.263, 9.261, 20.914], [6.222, 7.515, 22.871], [3.685, 4.108, 17.376], [4.754, 5.896, 17.135], [6.218, 4.018, 22.869], [2.264, 5.77, 22.501], [2.444, 0.312, 18.743], [1.011, 2.263, 20.913], [0.184, 9.24, 17.695], [1.124, 5.903, 18.823], [6.262, 5.765, 20.913], [9.805, 3.78, 15.585], [1.012, 5.763, 20.915], [10.313, 3.946, 19.172], [10.399, 0.778, 19.361], [3.41, 0.521, 22.92], [8.984, 2.262, 21.105], [4.806, 8.412, 11.906], [0.973, 7.514, 22.876], [0.968, 0.519, 22.871], [0.206, 2.038, 17.12], [6.083, 5.877, 18.795], [5.061, 7.59, 19.3], [10.1, 0.514, 21.396], [6.194, 0.199, 16.783], [2.264, 4.964, 16.064], [7.235, 1.259, 12.266], [8.107, 9.581, 18.281], [6.029, 0.196, 11.428], [10.323, 1.902, 14.956], [8.198, 2.04, 18.029], [2.327, 4.215, 18.832], [3.833, 10.176, 14.019], [4.121, 1.062, 15.237], [8.911, 7.433, 14.25], [0.932, 1.596, 13.44], [5.724, 2.141, 15.179], [6.734, 5.482, 12.487], [3.211, 0.468, 12.54], [2.293, 7.46, 12.154], [6.393, 2.505, 18.751], [5.929, 7.87, 13.156], [2.805, 2.282, 17.311], [1.584, 9.167, 18.978]]}, "structure_after_r2SCAN": {"cell_angstrom": [10.5, 10.5, 28.0], "elements": "Si O O Si O O Si O O O O O O O O O O O Si Si O Si O O O O Si Si O O Si O O Si Si O Si O Si Si O O O O Si Si O O O O O O O Si Si O O O Si Si Si O O Si O O O Si O O O Si O Hf Hf O Hf O O O Hf O O Hf O O O O O O Hf Hf Hf O O O O Hf O Hf Hf O O Hf Hf O O Hf O Hf Hf O Hf O Hf O Hf O O O O O Hf O O Hf O O O Hf O O O O O O O O O O O Hf O Hf O O Ga O O Sc O O Ga O Ga O Ga O O O Sc Ga O Ga", "tags": "11011001011100100110111101100100010001010000011110010010001101101000101011122212211221222112121122221112122112222112111122112212112121122122111211111111111111111111", "positions_angstrom": [[6.888, 5.724, 13.897], [3.491, 6.652, 9.649], [6.627, 9.704, 5.215], [1.903, 0.914, 12.051], [0.767, 4.471, 13.271], [6.718, 4.893, 7.409], [4.509, 2.993, 8.122], [5.877, 2.954, 9.01], [7.6, 8.615, 7.507], [9.044, 0.866, 11.669], [5.758, 6.917, 14.17], [8.124, 10.244, 9.425], [5.556, 5.339, 5.072], [1.045, 4.351, 5.733], [7.738, 3.313, 11.966], [8.348, 3.036, 8.072], [1.243, 9.675, 5.346], [7.575, 4.87, 9.852], [2.238, 6.788, 10.658], [0.204, 8.68, 6.122], [6.375, 4.324, 14.461], [9.398, 0.319, 10.214], [8.349, 6.282, 14.405], [1.068, 7.418, 9.786], [4.457, 6.346, 7.191], [10.002, 1.389, 9.179], [5.444, 9.637, 10.674], [7.862, 9.688, 6.292], [9.864, 2.401, 6.035], [0.132, 3.43, 10.663], [4.021, 10.445, 8.232], [7.293, 3.114, 5.624], [2.915, 6.08, 5.099], [0.685, 2.388, 9.559], [3.371, 5.82, 8.254], [4.822, 3.277, 6.543], [7.117, 3.914, 8.653], [10.505, 9.646, 10.276], [1.555, 5.878, 5.988], [7.954, 4.791, 11.41], [3.652, 4.265, 8.672], [3.831, 10.454, 5.111], [1.917, 5.953, 7.569], [3.85, 1.557, 8.321], [6.113, 4.17, 6.07], [1.909, 8.545, 13.159], [6.404, 8.492, 9.959], [1.717, 5.331, 11.07], [5.372, 4.635, 18.812], [1.891, 1.73, 5.964], [5.171, 9.845, 7.25], [1.356, 9.881, 12.478], [8.015, 0.734, 6.781], [0.844, 2.901, 6.469], [0.403, 4.64, 11.678], [9.223, 9.119, 5.614], [2.683, 10.059, 7.396], [0.941, 3.118, 8.082], [10.478, 8.418, 9.241], [7.734, 8.717, 9.09], [2.395, 0.167, 5.91], [3.058, 8.916, 14.29], [8.996, 7.744, 9.422], [8.362, 2.306, 6.601], [4.171, 9.86, 9.697], [4.749, 7.971, 5.193], [0.517, 7.113, 5.731], [4.431, 6.442, 5.577], [9.461, 5.413, 11.672], [0.293, 8.938, 7.73], [1.713, 1.475, 10.505], [5.069, 9.499, 5.651], [9.274, 1.102, 15.225], [4.391, 1.226, 17.002], [7.558, 10.263, 15.094], [4.135, 9.859, 20.694], [5.252, 8.11, 20.983], [6.618, 1.107, 22.455], [4.339, 9.729, 16.907], [4.134, 6.364, 20.694], [5.25, 1.109, 20.98], [5.608, 9.564, 14.326], [7.73, 4.988, 17.771], [7.916, 9.853, 22.083], [4.135, 2.861, 20.692], [10.648, 7.867, 18.962], [9.386, 6.356, 20.694], [6.662, 2.853, 20.496], [9.06, 1.103, 22.505], [7.894, 8.937, 13.167], [9.531, 8.321, 17.376], [2.667, 9.857, 22.087], [0.818, 5.732, 14.892], [3.811, 4.611, 22.506], [9.172, 8.883, 15.441], [6.643, 8.618, 16.369], [9.06, 4.602, 22.504], [5.25, 4.612, 20.98], [9.065, 8.105, 22.511], [7.912, 2.852, 22.081], [1.724, 2.731, 18.408], [6.97, 1.388, 13.848], [2.616, 8.006, 18.158], [2.665, 2.86, 22.082], [4.803, 8.179, 15.782], [1.369, 4.61, 22.456], [9.387, 9.853, 20.694], [9.838, 0.969, 17.215], [5.57, 3.133, 16.662], [10.504, 8.105, 20.986], [10.5, 4.604, 20.981], [1.416, 9.848, 20.503], [7.915, 6.354, 22.083], [7.954, 7.762, 18.419], [6.5, 9.736, 18.182], [3.816, 8.112, 22.513], [9.462, 4.264, 17.258], [0.62, 7.594, 13.829], [10.552, 6.472, 16.751], [5.598, 1.135, 18.769], [6.663, 9.851, 20.499], [6.623, 8.105, 22.457], [4.05, 4.629, 17.052], [5.068, 6.408, 16.802], [6.619, 4.608, 22.455], [2.664, 6.36, 22.086], [2.77, 0.877, 18.372], [1.412, 2.853, 20.498], [0.558, 9.807, 17.278], [1.511, 6.436, 18.388], [6.663, 6.355, 20.498], [9.921, 4.346, 15.326], [1.413, 6.354, 20.501], [10.703, 4.52, 18.784], [10.742, 1.366, 18.947], [3.811, 1.111, 22.505], [9.384, 2.852, 20.691], [4.873, 8.803, 11.935], [1.373, 8.104, 22.462], [1.369, 1.109, 22.456], [0.544, 2.605, 16.686], [6.461, 6.466, 18.388], [5.421, 8.161, 18.902], [10.501, 1.104, 20.981], [6.476, 0.709, 16.469], [2.509, 5.503, 15.826], [7.387, 1.525, 12.016], [8.451, 10.126, 17.739], [6.145, 0.489, 11.174], [10.523, 2.524, 14.507], [8.534, 2.544, 17.705], [2.712, 4.758, 18.514], [4.166, 10.562, 13.734], [4.372, 1.511, 14.908], [9.159, 7.862, 13.938], [1.178, 1.816, 13.17], [5.967, 2.581, 14.85], [6.968, 5.802, 12.254], [3.496, 0.827, 12.281], [2.525, 7.547, 12.052], [6.727, 3.043, 18.374], [6.199, 8.28, 12.979], [3.122, 2.842, 16.93], [1.968, 9.703, 18.539]]}, "run_times": ["melt and quench of 2 cells with the learned potential PET-MAD, 64 runs (164 atoms): 2,055 to 5,384 s each on 4 vCPUs (AMD EPYC, Intel Xeon).", "r²SCAN relaxation, 128 runs (164 atoms): 103 to 858 s each on 16 vCPUs (AMD EPYC, Intel Xeon).", "HSE06 single point, 4 runs (164 atoms): 388 to 704 s each on 16 vCPUs (AMD EPYC, Intel Xeon)."]}